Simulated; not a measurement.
{"formula": "Rh3TeBr7", "space_group": "P3m1", "property": "relaxed structure and formation energy", "method": {"name": "r²SCAN+rVV10", "program": "dft", "known_error": "On layered crystals in our tests, it missed measured formation enthalpies by 0.08 eV per atom and volumes by 1.9% on average. Its competing phases and elements may have used any of our builds. Put on one zero, their energies agreed within 0.13 meV per atom in nine of ten, but about one magnetic run in fifty ended in another state."}, "notes": ["The values with spin–orbit coupling rest on a further run, with no atom moved. All the others leave it out.", "The hull is built from a list of measured and predicted phases of these elements, in the same method. Most of those were relaxed by a learned potential and then loosely by DFT, which in a few left the potential's cell as it was.", "In our tests the cohesive energies of 22 transition metals missed by 0.4 eV per atom on average, and a compound carries its elements' errors in proportion.", "A label such as Br1 counts that element's sites, in the structure's order.", "The formation energy is relative to fcc Rh, trigonal Te and solid Br₂.", "Our list of phases has no other structure of this formula, so none was compared.", "In our tests on compounds of Rh, Ir, Pd, Pt or Au with oxygen or a halogen, the gap in r²SCAN+rVV10 was typically 30 to 50% narrower than HSE06's, which may itself be too wide."], "structure": {"cell": {"a": 7.408, "c": 5.971}, "sites": [["Rh", "3d", 0.1669, 0.8331, 0], ["Te", "1a", 0, 0, 0.2369], ["Br", "1b", "1/3", "2/3", 0.7377], ["Br", "3d", 0.4926, 0.5074, 0.226], ["Br", "3d", 0.8402, 0.1598, 0.7719]], "relaxed_in": "r²SCAN+rVV10", "before_relaxation": {"source": "a calculated one, made by putting other elements into a structure from the Materials Project or the Crystallography Open Database and relaxing it with the learned potential PET-OMat", "space_group": "P3m1", "cell": {"a": 7.553, "c": 6.793}, "sites": [["Rh", "3d", 0.1664, 0.8336, 0], ["Te", "1a", 0, 0, 0.2049], ["Br", "1b", "1/3", "2/3", 0.7697], ["Br", "3d", 0.4893, 0.5107, 0.1971], ["Br", "3d", 0.8438, 0.1562, 0.8004]]}}, "values": {"formation_energy_eV_per_atom": -0.546, "energy_above_hull_meV_per_atom": 11, "cohesive_energy_eV_per_atom": 3.3, "band_gap_eV": 1.23, "gap_is_direct": false, "least_direct_gap_eV": 1.25, "density_g_per_cm3": 5.83, "volume_Å3_per_atom": 25.79, "magnetic_order": "none", "formation_energy_with_spin_orbit_eV_per_atom": -0.541, "band_gap_with_spin_orbit_eV": 1.19, "least_direct_gap_with_spin_orbit_eV": 1.19, "dimensions_of_bonding": 2, "is_polar": true, "nearest_neighbours_Å": {"Rh–Br": 2.49, "Rh–Te": 2.57}, "neighbours": {"Rh": "5 Br (2 at 2.49, 2 at 2.50 and 1 at 2.65 Å) and 1 Te at 2.57 Å [RhBr₅Te octahedron, angles 86 to 94°]", "Te": "3 Rh at 2.57 Å", "Br1": "3 Rh at 2.65 Å", "Br2": "2 Rh at 2.49 Å (96° apart)", "Br3": "2 Rh at 2.50 Å (96° apart)"}, "shortest_distances_of_other_pairs_Å": {"Rh–Rh": 3.7}, "lowest_mixture_of_other_formulas": [{"formula": "RhBr3", "space_group": "C2/m", "share_of_atoms": 0.727, "formation_energy_eV_per_atom": -0.563, "structure_is_from": "the Materials Project"}, {"formula": "RhTeBr", "space_group": "C2/m", "share_of_atoms": 0.273, "formation_energy_eV_per_atom": -0.538, "structure_is_by_analogy": true}], "energy_above_that_mixture_meV_per_atom": 11}, "notes_on_the_results": {"notes": ["DFT reaches this structure both by itself and after a learned potential has taken the relaxation's first steps. No distortion of lower symmetry was looked for, except any that an order of spins or orbitals brings, so the crystal may be unstable against one.", "Through its 1 Te and 5 Br, Rh shares edges with 4 Rh.", "The strongest bonds, judged by their lengths, form layers, and the shortest contact between those is Br–Br at 3.68 Å.", "No moments survive from a start with parallel spins.", "The band gap is indirect, from K to a point near k = (0, 0.47, 0.37). The least direct gap lies at a point near k = (0, 0.47, 0.37). Here k is in the reciprocal axes of the conventional cell."]}, "run_times": {"relaxation_and_ground_state": ["r²SCAN+rVV10 single point, 3 runs (11 atoms, 36 k-points): from 9 s to 39 s (spin-polarised) on 4 vCPUs (Intel Xeon), summing to 83 s.", "r²SCAN+rVV10 relaxation, 3 runs (11 atoms): from 12 s (36 k-points, 2 steps) to 27 s (36 k-points, 6 steps) on 4 vCPUs (Intel Xeon), summing to 59 s.", "r²SCAN+rVV10 relaxation (11 atoms, 175 k-points, 2 steps): 13 s on 16 vCPUs (Intel Xeon).", "r²SCAN+rVV10 single point with band energies, 3 runs (11 atoms, 36 k-points): from 11 s (bands at 48 k-points) to 16 s (bands at 56 k-points) on 16 vCPUs (Intel Xeon), summing to 39 s.", "r²SCAN+rVV10+SOC single point with band energies (11 atoms, 36 k-points, bands at 11 k-points): 16 s on 16 vCPUs (AMD EPYC).", "Together these used 28 vCPU-minutes."]}}